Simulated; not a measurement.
{"formula": "SrCaPb2Br8", "space_group": "P2/m", "property": "refractive index and optical absorption", "method": {"name": "r²SCAN+rVV10 by independent particles, moved to HSE06's gap, without excitons, local fields, phonons or spin–orbit coupling", "program": "dft", "known_error": "In our tests on 54 crystals with direct gaps over 1.2 eV, it missed the refractive index measured below the gap by 3% on average, while Abbe numbers were about a quarter too high, and absorption near the edge was often only half the measured."}, "notes": ["If p, d or f levels of Pb form a band edge, spin–orbit coupling mixes them, which can brighten a weak or forbidden transition, though not one that parity forbids, and can shrink the spread between polarisations.", "The onsets share the error of HSE06's gap. In our tests on ten halides of Tl or Pb, HSE06 without spin–orbit coupling missed the measured gap by 0.3 eV on average, either way.", "In our tests on five halides of Tl or Pb, HSE06's gap with the coupling was 0.4 to 1.0 eV narrower than the measured one.", "Coordinates of k are in the reciprocal axes of the conventional cell.", "The remaining notes are on the crystal's structure and ground state.", "Without spin–orbit coupling, the gap in r²SCAN+rVV10 of a halide of Tl or Pb is typically about 10% too narrow.", "With spin–orbit coupling a gap in r²SCAN+rVV10 is usually too narrow, so it needn't be nearer the real one than the gap without."], "caution": "Some of these results are doubtful; see the notes after them.", "structure": {"cell": {"a": 6.722, "b": 8.948, "c": 7.049, "beta": 90.24}, "sites": [["Sr", "1a", 0, 0, 0], ["Ca", "1b", 0, 0.5, 0], ["Pb", "2l", 0.5, 0.2554, 0.5], ["Br", "2m", 0.2486, 0, 0.6431], ["Br", "2n", 0.2382, 0.5, 0.6572], ["Br", "4o", 0.247, 0.2611, 0.1444]], "relaxed_in": "r²SCAN+rVV10", "starting_structure": "a calculated one from the Alexandria database"}, "values": {"refractive_index_at_long_wavelengths": 1.97, "electronic_permittivity": 3.86, "refractive_index_at_589_nm": 2.03, "refractive_index_at_589_nm_by_polarisation": {"at 36° from c": 2.01, "at 36° from a": 2.03, "along b": 2.06}, "birefringence_at_long_wavelengths": 0.047, "birefringence_at_589_nm": 0.053, "abbe_number": 19, "onset_of_direct_absorption_at_1_per_μm_eV": 4.37, "onset_above_band_gap_eV": 0.39, "onset_of_direct_absorption_at_10_per_μm_eV": 4.76, "direct_absorption_at_589_nm_per_μm": 0, "efficiency_of_an_ideal_solar_cell_0.5_μm_thick_by_direct_absorption_percent": 0.0}, "ground_state": {"method": "r²SCAN+rVV10", "program": "dft", "energy_above_hull_meV_per_atom": 43, "magnetic_order": "none"}, "notes_on_the_results": {"notes": ["Every transition is moved up by 0.48 eV, which makes the least direct gap 3.98 eV, as in HSE06. That is also its band gap.", "The transition across r²SCAN+rVV10's least direct gap, at the zone-boundary point k = (0.5, 0, 0), is forbidden or nearly so: its Kane energy 2|p|²/m is under 0.01 eV. The first transition at that point whose mean Kane energy is 1 eV or more lies 0.92 eV higher.", "Direct absorption that is under 1 per μm, but can still matter in a thick piece, begins at the least direct gap of 3.98 eV.", "Some polarisation reaches 1 per μm at 4.35 eV, and at 4.73 eV all of them do, a spread of 0.38 eV. The first polarisation lies at 11° from a and the last along b, 90° apart.", "Up to 11 eV, the mean ε₂, smoothed by 0.1 eV, has peaks of 7.1 at 5.7 eV and 3.5 at 9.4 eV.", "Spin–orbit coupling, which is left out, narrows the least direct gap by 0.65 eV, and may move the onsets by as much."]}, "run_times": {"this_property": ["HSE06 single point with band energies (12 atoms, 16 k-points, bands at 5 k-points): 27 s on 16 vCPUs (Intel Xeon).", "r²SCAN+rVV10 single point with independent-particle optics (12 atoms, 48 k-points, 24-point k-mesh for the optics, 135 bands, k·p interpolation between the k-points): 2.3 min on 4 vCPUs (Intel Xeon).", "r²SCAN+rVV10 single point with independent-particle optics (12 atoms, 48 k-points, 1 k-point for the optics, 40 empty bands): 69 s on 4 vCPUs (Intel Xeon).", "Together these used 21 vCPU-minutes."]}}